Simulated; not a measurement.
{"formula": "Na3BaSr2Sb3", "space_group": "Amm2", "property": "electric field gradients and quadrupole couplings", "method": {"name": "r²SCAN+rVV10", "program": "dft", "known_error": "In our tests on 74 crystals, 83 quadrupole couplings of various elements lay typically 10% from the measured ones, and within 25% four times in five, though small ones can be far off."}, "notes": ["The gradients are for atoms at rest. Vzz is the tensor's principal value of largest size. A coupling is the size of eQVzz/h, for the isotope's tabulated quadrupole moment Q (Stone, IAEA, INDC(NDS)-0833, 2021). A site's number counts its element's sites in the structure's order.", "Spin–orbit coupling is left out, which can move the gradients at and beside Sb. In our tests it moved some heavy elements' by next to nothing, and Bi's in Bi₂Se₃ by over half.", "The remaining notes are on the crystal's structure and ground state.", "The gap in r²SCAN+rVV10 is typically 20 to 30% too narrow, by our tests.", "With spin–orbit coupling a gap in r²SCAN+rVV10 is usually too narrow, so it needn't be nearer the real one than the gap without."], "structure": {"cell": {"a": 4.913, "b": 14.52, "c": 8.222}, "sites": [["Na", "2a", 0, 0, 0], ["Na", "4d", 0, 0.1205, 0.3606], ["Ba", "2b", 0.5, 0, 0.6646], ["Sr", "4e", 0.5, 0.2083, 0.0353], ["Sb", "2b", 0.5, 0, 0.2338], ["Sb", "4d", 0, 0.1714, 0.7443]], "relaxed_in": "r²SCAN+rVV10", "starting_structure": "a calculated one from the Open Quantum Materials Database"}, "values": {"sites": {"Na1": {"Vzz_1e21_V_per_m2": 0.24, "asymmetry": 0.36, "isotope": "23Na", "quadrupole_coupling_size_MHz": 0.598, "highest_NQR_line_MHz": 0.305}, "Na2": {"Vzz_1e21_V_per_m2": -0.45, "asymmetry": 0.32, "isotope": "23Na", "quadrupole_coupling_size_MHz": 1.12, "highest_NQR_line_MHz": 0.57}, "Ba": {"Vzz_1e21_V_per_m2": 9.23, "asymmetry": 0.15, "isotope": "137Ba", "quadrupole_coupling_size_MHz": 52.6, "highest_NQR_line_MHz": 26.4}, "Sr": {"Vzz_1e21_V_per_m2": 4.69, "asymmetry": 0.05, "isotope": "87Sr", "quadrupole_coupling_size_MHz": 34.6, "highest_NQR_line_MHz": 5.76}, "Sb1": {"Vzz_1e21_V_per_m2": -5.89, "asymmetry": 0.21, "Vzz_axis": "along a", "isotope": "121Sb", "quadrupole_coupling_size_MHz": 77.3, "highest_NQR_line_MHz": 23.0}, "Sb2": {"Vzz_1e21_V_per_m2": 2.65, "asymmetry": 0.6, "Vzz_axis": "at 84° to its shortest bond (to Na)", "isotope": "121Sb", "quadrupole_coupling_size_MHz": 34.8, "highest_NQR_line_MHz": 9.82}}}, "ground_state": {"method": "r²SCAN+rVV10", "program": "dft", "energy_above_hull_meV_per_atom": 1, "magnetic_order": "none"}, "notes_on_the_results": {"notes": ["By Löwdin's projections, Sb1's p orbital along the axis of Vzz holds 1.54 electrons, and the two across it 1.44 each on average; Sb2's p orbital along the axis of Vzz holds 1.42 electrons, and the two across it 1.41 each on average. These counts move charge from anions to cations, so they compare only between sites with like neighbours, and to about 0.03 electron. In our tests an imbalance of under 0.2 electron followed the gradient poorly."]}, "run_times": {"this_property": ["r²SCAN+rVV10 single point with electric field gradients (9 atoms, 144 k-points): 60 s on 4 vCPUs (Intel Xeon).", "r²SCAN+rVV10 single point (9 atoms, 144 k-points): 80 s on 4 vCPUs (Intel Xeon).", "Together these used 9.3 vCPU-minutes."]}}